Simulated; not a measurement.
{"formula": "C14H14O4", "space_group": "P-1", "property": "band gap", "method": {"name": "HSE06, without phonons or spin–orbit coupling, but for the values that name the coupling", "program": "dft", "known_error": ""}, "notes": ["Coordinates of k are in the reciprocal axes of the conventional cell."], "structure": {"cell": {"a": 7.919, "b": 8.597, "c": 8.665, "alpha": 86.04, "beta": 70.84, "gamma": 80.84}, "sites": [["C", "2i", 0.0144, 0.4974, 0.2347], ["C", "2i", 0.022, 0.7824, 0.6907], ["C", "2i", 0.0526, 0.0469, 0.2769], ["C", "2i", 0.0751, 0.3372, 0.2023], ["C", "2i", 0.1041, 0.6105, 0.132], ["C", "2i", 0.1218, 0.8847, 0.7591], ["C", "2i", 0.2036, 0.3081, 0.5995], ["C", "2i", 0.2188, 0.0114, 0.1392], ["C", "2i", 0.2258, 0.2909, 0.0659], ["C", "2i", 0.2541, 0.5655, 0.9957], ["C", "2i", 0.2908, 0.9254, 0.6441], ["C", "2i", 0.2943, 0.1255, 0.0383], ["C", "2i", 0.3142, 0.4073, 0.9612], ["C", "2i", 0.466, 0.5329, 0.2882], ["H", "2i", 0.0319, 0.967, 0.3813], ["H", "2i", 0.0564, 0.7346, 0.1541], ["H", "2i", 0.0954, 0.7495, 0.5653], ["H", "2i", 0.1045, 0.2491, 0.5724], ["H", "2i", 0.114, 0.8674, 0.8858], ["H", "2i", 0.2409, 0.2479, 0.7016], ["H", "2i", 0.2834, 0.8898, 0.1228], ["H", "2i", 0.3233, 0.3051, 0.4918], ["H", "2i", 0.3225, 0.6556, 0.9178], ["H", "2i", 0.362, 0.5989, 0.3866], ["H", "2i", 0.415, 0.0949, 0.9359], ["H", "2i", 0.404, 0.4538, 0.2365], ["H", "2i", 0.4315, 0.5353, 0.6649], ["H", "2i", 0.4732, 0.033, 0.3744], ["O", "2i", 0.137, 0.4695, 0.6334], ["O", "2i", 0.309, 0.958, 0.4987], ["O", "2i", 0.4207, 0.9237, 0.7083], ["O", "2i", 0.4563, 0.3531, 0.8294]], "relaxed_in": "r²SCAN+rVV10", "starting_structure": "a measured one from the Crystallography Open Database"}, "values": {"band_gap_eV": 3.48, "gap_type": "indirect", "valence_top_at": "zone-boundary point k = (0.5, 0.5, 0)", "conduction_bottom_at": "Γ", "least_direct_gap_eV": 3.56, "least_direct_gap_at": "zone-boundary point k = (0.5, 0.5, 0)", "band_gap_with_spin_orbit_eV": 3.48}, "ground_state": {"method": "r²SCAN+rVV10", "program": "dft", "energy_above_hull_meV_per_atom": 222, "band_gap_eV": 2.73, "magnetic_order": "none"}, "notes_on_the_results": {"notes": ["Spin–orbit coupling doesn't change the gap in r²SCAN on this structure, and so is taken not to change HSE06's.", "The remaining notes are on the crystal's structure and ground state.", "Its volume ends 5% smaller than in the measured structure from which it began. The calculation leaves out thermal and zero-point expansion."]}, "run_times": {"this_property": ["HSE06 single point with band energies (64 atoms, 3×3×3 k-mesh, bands at 8 k-points): 43 s on 32 vCPUs (Intel Xeon).", "r²SCAN single point, 2 runs (64 atoms): 10 s (3×3×3 k-mesh) and 30 s (80 k-points) on 16 vCPUs (Intel Xeon).", "r²SCAN single point with band energies, 3 runs (64 atoms, 3×3×3 k-mesh): from 11 s (bands at 15 k-points) to 43 s (bands at 107 k-points) on 16 vCPUs, summing to 70 s.", "r²SCAN+SOC single point with band energies (64 atoms, 3×3×3 k-mesh, with a search for the band edges over many further k-points): 35 s on 16 vCPUs (Intel Xeon).", "Together these used 62 vCPU-minutes.", "Of these, the runs added for a study of the band edges with spin–orbit coupling (methods run: r²SCAN, r²SCAN+SOC) used 39 vCPU-minutes.", "A calculation may also rest on runs that weren't added for it."]}}